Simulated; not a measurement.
{"material": "amorphous SiO₂/largely crystalline HfO₂ with an oxide layer of 75% Zr and 25% B", "family": "dipole layers between amorphous silica and largely crystalline hafnia", "design": {"dopant": "B", "codopant": "Zr", "share": 75}, "added_cations_1e14_per_cm2": {"B": 1.81, "Zr": 5.44}, "method": "Learned potentials made this structure. NEP89 quenched the two films, and PET-MAD relaxed them, and then, with every mass set to 25 u, melted the middle of the stack at 5000 K, held it at 3200 K for 4.5 ps, cooled it to 1400 K in 9 ps and then to 100 K, and relaxed it. r²SCAN at 500 eV (PAW, Γ point, dipole correction) then relaxed it for up to 12 steps, towards 0.12 eV/Å. Atoms tagged 0 stayed where the potentials put them, and those tagged 2 moved as one body. The undoped stacks' and crystalline oxides' values were calculated beforehand in the DFT code, with the same PAW files. A threshold shift is the vacuum step of a blank, which is the same stack with a layer of HfO₂, less this stack's.", "check_against_measurements": "This method missed its check: for six elements, differences between mean shifts were 0.32 V off, where 0.25 was allowed and predicting no change gives 0.44. That supports a large change's direction, and not its size. The other quantities are unchecked. No measured shift was compared for B. No measured shift was compared for Zr.", "limits": "There is no silicon channel, gate metal or fixed charge, and the layer was put at the interface by hand. The potentials have no explicit long-range electrostatics. PET-MAD's energies favour large dipoles more than r²SCAN's do, so it probably exaggerates differences between layers. The slab's free faces can set its gap. The melt's height is fixed by an assumed volume for each oxide, which the added thickness mostly repeats.", "note": "This is one small glass. Its step scatters from glass to glass by 0.6 to 1.2 V, depending on the layer, so only the mean of many is a prediction. A state's shares are as the DFT code divides it among the atoms, and another division would give other shares.", "zero_of_the_shifts": "The blank only adds HfO₂ to HfO₂, which should shift nothing, yet its vacuum step lies 0.26 ± 0.05 V from that of the stack with no layer, for an unknown cause. So the zero of these shifts is unsure by about that much, and those from the blank were mostly more negative than the measured ones. This layer's mean shift is negative from the blank and positive from the stack with no layer, so the calculation doesn't show which way it moves a threshold.", "threshold_shift_of_all_cells_V": {"mean": -0.106, "standard_error": 0.074, "cells": 128, "mean_from_the_stack_with_no_layer": 0.158}, "r2SCAN": {"vacuum_step_hafnia_less_silica_eV": 1.24, "slab_gap_eV": 1.961, "highest_filled_state_shares": {"O": 0.95, "Si": 0.0, "Hf": 0.05, "Zr": 0.0, "B": 0.0}, "lowest_empty_state_shares": {"O": 0.52, "Si": 0.48, "Hf": 0.0, "Zr": 0.0, "B": 0.0}, "threshold_shift_V": -1.787, "largest_force_left_eV_per_angstrom": 0.089, "dopants": {"B": {"effective_coordination_number": 2.99, "oxygen_bond_angstrom": 1.369, "share_of_its_oxygens_on_Si": 0.5, "share_of_its_oxygens_on_Hf": 0.33}, "Zr": {"effective_coordination_number": 4.98, "oxygen_bond_angstrom": 2.076, "share_of_its_oxygens_on_Si": 0.17, "share_of_its_oxygens_on_Hf": 0.7}}, "Si_O_Si_bridges": 43, "oxygens_on_one_Si": 9, "O_O_bonds": 0}, "structure_from_the_learned_potentials": {"cell_angstrom": [10.5, 10.5, 29.0], "elements": "O O Si Si O O O O O Si O O O Si Si Si O O Si O Si O O Si O Si O Si O O O O O O O Si Si O Si O Si Si Si O O O Si Si O Si O O O O Si O O Si O O O O O O Si O O O O O Si O Hf O O O O Hf Hf Hf O O O O O Hf O Hf O Hf O O O O Hf Hf O O Hf O O O Hf Hf Hf O O O O Hf O O Hf O O Hf Hf O O O O O O O O Hf O Hf O O O O Hf O O O Hf Hf O Hf O O Hf O Zr O Zr Zr O O O O Zr O O O O O O Zr O B O O Zr B O", "tags": "01011100010100111110101100111011011000000010000101000001101110110101001122121222111121212111222212121112122211222112112212211112111212212221121211111111111111111111111", "positions_angstrom": [[4.548, 9.423, 6.305], [9.792, 3.505, 9.352], [1.286, 8.733, 8.914], [0.299, 2.292, 9.846], [5.297, 1.003, 12.79], [3.501, 0.298, 10.257], [8.358, 1.677, 8.475], [8.595, 7.397, 7.768], [8.01, 4.345, 7.58], [4.043, 6.136, 10.303], [7.079, 8.586, 5.815], [9.982, 1.197, 10.724], [4.397, 6.359, 8.692], [4.321, 5.8, 7.195], [4.261, 8.355, 12.313], [2.362, 10.385, 11.354], [8.677, 1.203, 15.172], [7.752, 5.194, 11.766], [9.106, 6.05, 11.675], [0.946, 1.65, 8.457], [9.434, 7.256, 9.091], [2.76, 8.645, 8.226], [5.915, 1.243, 9.685], [4.775, 2.497, 12.472], [8.089, 6.135, 5.589], [7.242, 4.876, 6.236], [5.718, 9.062, 12.233], [4.314, 1.599, 9.764], [2.961, 9.33, 12.468], [6.336, 0.711, 5.333], [4.025, 7.632, 10.89], [2.612, 5.45, 10.732], [6.229, 2.314, 7.372], [0.454, 6.248, 16.464], [1.184, 4.344, 12.974], [0.662, 1.818, 6.846], [0.393, 9.435, 6.239], [3.767, 2.085, 8.307], [6.037, 2.273, 5.775], [2.039, 2.406, 6.27], [8.977, 3.139, 8.044], [6.831, 1.205, 8.373], [9.464, 0.642, 12.186], [0.237, 0.528, 5.94], [6.647, 10.227, 7.752], [4.456, 2.57, 5.634], [3.451, 2.866, 6.89], [6.436, 10.362, 12.921], [1.895, 8.942, 5.797], [1.337, 4.618, 11.366], [9.952, 2.892, 6.761], [6.951, 3.549, 5.263], [3.434, 4.455, 7.172], [9.718, 8.455, 5.646], [8.378, 7.651, 6.181], [4.224, 2.687, 10.94], [1.399, 3.178, 10.611], [3.227, 8.516, 6.652], [7.842, 0.319, 12.205], [10.43, 5.399, 10.98], [10.199, 9.786, 12.66], [3.613, 6.975, 6.325], [6.111, 3.4, 12.578], [5.271, 5.377, 11.026], [6.135, 9.835, 6.255], [8.672, 7.16, 10.443], [0.512, 7.299, 9.091], [9.526, 7.427, 19.002], [0.296, 9.447, 7.852], [5.799, 5.492, 6.629], [6.234, 4.965, 12.271], [1.361, 9.477, 10.339], [1.626, 0.154, 22.207], [5.46, 8.908, 21.728], [1.258, 7.003, 14.243], [0.257, 0.157, 23.68], [4.331, 7.035, 20.038], [9.463, 1.903, 23.307], [1.625, 7.154, 22.206], [9.463, 8.902, 23.31], [1.097, 0.511, 14.848], [4.11, 0.227, 20.204], [1.663, 10.368, 20.083], [1.308, 1.869, 18.145], [5.506, 7.157, 23.686], [5.912, 6.937, 18.631], [8.317, 0.153, 23.735], [2.369, 6.912, 16.139], [2.738, 1.904, 21.923], [8.72, 5.442, 19.79], [8.995, 2.94, 17.533], [5.264, 8.856, 18.6], [0.258, 7.156, 23.68], [8.317, 3.654, 23.734], [4.21, 8.902, 23.311], [6.874, 7.154, 22.212], [9.405, 0.301, 19.618], [0.21, 5.409, 21.723], [3.358, 8.815, 19.638], [7.986, 1.904, 21.924], [2.416, 4.786, 17.457], [1.742, 7.368, 20.099], [8.195, 1.73, 19.201], [1.625, 3.654, 22.206], [7.856, 10.064, 15.994], [8.317, 7.153, 23.737], [5.506, 0.156, 23.685], [7.986, 5.405, 21.923], [8.673, 3.515, 14.534], [2.768, 1.706, 19.623], [7.988, 8.903, 21.924], [5.506, 3.656, 23.686], [4.21, 5.403, 23.312], [4.756, 5.239, 18.306], [5.964, 3.585, 16.178], [4.21, 1.902, 23.313], [9.075, 7.217, 17.02], [2.164, 8.87, 15.707], [0.211, 8.908, 21.724], [5.46, 5.408, 21.729], [10.392, 4.785, 18.938], [0.257, 3.655, 23.678], [3.065, 3.654, 23.734], [7.814, 3.636, 20.0], [9.764, 1.927, 13.186], [10.469, 9.17, 19.586], [4.36, 2.252, 18.386], [6.875, 0.153, 22.213], [7.742, 5.671, 17.917], [6.758, 0.601, 20.02], [8.676, 5.798, 15.569], [3.065, 0.153, 23.735], [2.95, 5.694, 19.362], [0.21, 1.908, 21.721], [2.739, 8.904, 21.92], [0.647, 3.696, 15.415], [9.462, 5.404, 23.308], [6.874, 3.654, 22.212], [5.459, 1.909, 21.728], [10.443, 5.452, 14.515], [2.383, 3.694, 20.026], [3.064, 7.153, 23.733], [5.382, 0.349, 18.604], [2.738, 5.404, 21.922], [7.832, 4.081, 16.342], [9.478, 6.616, 13.088], [1.792, 0.214, 16.772], [1.793, 2.349, 14.042], [3.612, 2.957, 13.464], [2.853, 2.263, 15.919], [7.132, 0.787, 17.514], [3.354, 10.349, 17.906], [4.132, 3.636, 16.875], [1.849, 1.099, 12.255], [7.39, 8.3, 17.066], [5.788, 5.703, 13.657], [4.004, 5.816, 15.339], [9.496, 8.785, 15.524], [6.651, 9.961, 14.48], [0.601, 8.982, 14.271], [0.475, 9.54, 17.715], [4.652, 6.263, 14.209], [4.131, 7.382, 13.602], [2.944, 7.414, 17.952], [0.642, 3.677, 17.507], [9.002, 2.207, 14.332], [7.144, 6.876, 20.112]]}, "structure_after_r2SCAN": {"cell_angstrom": [10.5, 10.5, 29.0], "elements": "O O Si Si O O O O O Si O O O Si Si Si O O Si O Si O O Si O Si O Si O O O O O O O Si Si O Si O Si Si Si O O O Si Si O Si O O O O Si O O Si O O O O O O Si O O O O O Si O Hf O O O O Hf Hf Hf O O O O O Hf O Hf O Hf O O O O Hf Hf O O Hf O O O Hf Hf Hf O O O O Hf O O Hf O O Hf Hf O O O O O O O O Hf O Hf O O O O Hf O O O Hf Hf O Hf O O Hf O Zr O Zr Zr O O O O Zr O O O O O O Zr O B O O Zr B O", "tags": "01011100010100111110101100111011011000000010000101000001101110110101001122121222111121212111222212121112122211222112112212211112111212212221121211111111111111111111111", "positions_angstrom": [[4.548, 9.423, 6.305], [9.799, 3.51, 9.343], [1.286, 8.733, 8.914], [0.334, 2.322, 9.835], [5.409, 1.055, 12.802], [3.574, 0.248, 10.187], [8.358, 1.677, 8.475], [8.595, 7.397, 7.768], [8.01, 4.345, 7.58], [4.168, 6.139, 10.299], [7.079, 8.586, 5.815], [10.054, 1.177, 10.652], [4.397, 6.359, 8.692], [4.321, 5.8, 7.195], [4.41, 8.418, 12.306], [2.439, 10.399, 11.311], [8.893, 1.304, 14.984], [7.951, 5.124, 11.64], [9.248, 6.059, 11.618], [0.946, 1.65, 8.457], [9.438, 7.259, 9.09], [2.76, 8.645, 8.226], [5.94, 1.245, 9.685], [4.921, 2.541, 12.414], [8.089, 6.135, 5.589], [7.242, 4.876, 6.236], [5.838, 9.163, 12.181], [4.339, 1.589, 9.751], [3.057, 9.338, 12.425], [6.336, 0.711, 5.333], [4.195, 7.612, 10.928], [2.736, 5.467, 10.676], [6.229, 2.314, 7.372], [0.849, 6.464, 16.32], [1.354, 4.432, 12.872], [0.662, 1.818, 6.846], [0.393, 9.435, 6.239], [3.767, 2.085, 8.307], [6.037, 2.273, 5.775], [2.039, 2.406, 6.27], [8.977, 3.139, 8.044], [6.831, 1.205, 8.373], [9.585, 0.699, 12.153], [0.237, 0.528, 5.94], [6.647, 10.227, 7.752], [4.456, 2.57, 5.634], [3.451, 2.866, 6.89], [6.576, 10.432, 12.912], [1.895, 8.942, 5.797], [1.449, 4.659, 11.276], [9.952, 2.892, 6.761], [6.951, 3.549, 5.263], [3.434, 4.455, 7.172], [9.718, 8.455, 5.646], [8.378, 7.651, 6.181], [4.276, 2.682, 10.912], [1.465, 3.221, 10.524], [3.227, 8.516, 6.652], [7.961, 0.388, 12.163], [10.553, 5.441, 10.867], [10.357, 9.879, 12.641], [3.613, 6.975, 6.325], [6.294, 3.388, 12.424], [5.435, 5.337, 10.889], [6.135, 9.835, 6.255], [8.716, 7.203, 10.459], [0.512, 7.299, 9.091], [9.991, 7.603, 18.837], [0.296, 9.447, 7.852], [5.799, 5.492, 6.629], [6.426, 4.949, 12.121], [1.41, 9.476, 10.33], [2.141, 0.373, 22.019], [5.976, 9.128, 21.54], [1.548, 7.167, 14.066], [0.773, 0.377, 23.492], [4.822, 7.237, 19.839], [9.978, 2.123, 23.12], [2.14, 7.374, 22.018], [9.978, 9.122, 23.122], [1.387, 0.687, 14.766], [4.613, 0.458, 20.046], [2.18, 10.552, 19.894], [1.746, 2.018, 18.052], [6.021, 7.376, 23.498], [6.397, 7.163, 18.446], [8.833, 0.373, 23.548], [2.765, 7.07, 15.986], [3.253, 2.123, 21.736], [9.181, 5.643, 19.664], [9.467, 3.034, 17.413], [5.745, 9.092, 18.444], [0.774, 7.376, 23.493], [8.833, 3.874, 23.547], [4.726, 9.122, 23.123], [7.39, 7.374, 22.024], [9.906, 0.434, 19.518], [0.726, 5.629, 21.535], [3.878, 9.045, 19.488], [8.501, 2.124, 21.736], [2.819, 5.004, 17.284], [2.232, 7.607, 19.888], [8.722, 1.886, 19.124], [2.141, 3.874, 22.019], [8.18, 10.164, 15.869], [8.832, 7.373, 23.549], [6.022, 0.375, 23.497], [8.502, 5.624, 21.735], [8.991, 3.654, 14.448], [3.248, 1.916, 19.465], [8.504, 9.123, 21.736], [6.022, 3.875, 23.498], [4.725, 5.623, 23.124], [5.203, 5.442, 18.077], [6.387, 3.707, 16.036], [4.726, 2.122, 23.125], [9.488, 7.356, 16.895], [2.552, 9.034, 15.531], [0.726, 9.128, 21.536], [5.975, 5.628, 21.541], [10.814, 4.955, 18.769], [0.773, 3.875, 23.491], [3.58, 3.874, 23.547], [8.287, 3.831, 19.842], [9.935, 2.056, 13.02], [10.991, 9.316, 19.429], [4.807, 2.466, 18.198], [7.39, 0.372, 22.025], [8.184, 5.816, 17.8], [7.256, 0.796, 19.863], [9.053, 5.917, 15.487], [3.581, 0.373, 23.547], [3.432, 5.92, 19.171], [0.726, 2.128, 21.534], [3.254, 9.124, 21.732], [0.972, 3.866, 15.324], [9.977, 5.623, 23.121], [7.389, 3.874, 22.024], [5.974, 2.129, 21.54], [10.762, 5.607, 14.411], [2.847, 3.917, 19.813], [3.58, 7.373, 23.546], [5.86, 0.582, 18.456], [3.253, 5.624, 21.734], [8.248, 4.199, 16.307], [9.653, 6.636, 13.006], [2.254, 0.385, 16.65], [2.023, 2.504, 14.024], [3.821, 3.13, 13.39], [3.149, 2.44, 15.821], [7.628, 0.903, 17.387], [3.842, 10.561, 17.74], [4.554, 3.865, 16.706], [2.013, 1.162, 12.162], [7.742, 8.378, 16.936], [6.02, 5.783, 13.447], [4.343, 5.799, 15.217], [9.847, 8.936, 15.436], [6.843, 10.02, 14.45], [0.955, 9.146, 14.184], [0.93, 9.732, 17.555], [4.935, 6.308, 14.099], [4.376, 7.486, 13.636], [3.438, 7.612, 17.728], [1.097, 3.812, 17.42], [9.234, 2.342, 14.194], [7.63, 7.105, 19.925]]}, "run_times": ["melt and quench of 2 cells with the learned potential PET-MAD, 64 runs (167 atoms): 2,121 to 6,222 s each on 4 vCPUs (AMD EPYC, Intel Xeon).", "r²SCAN relaxation, 128 runs (167 atoms): 126 to 1,137 s each on 16 vCPUs (AMD EPYC, Intel Xeon).", "HSE06 single point, 4 runs (167 atoms): 639 to 1,405 s each on 16 vCPUs (AMD EPYC, Intel Xeon)."]}